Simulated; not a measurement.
{"material": "amorphous Si₃₆Ge₂₄Te₄₀", "nominal_atomic_percent": {"Ge": 24.0, "Si": 36.0, "Te": 40.0}, "how_its_cells_were_made": "A learned potential (a NEP) cooled 6 melts of about 100 atoms (starting temperature 1200 K) at 0.7 K/ps, under 0.3 GPa, and another, PET-MAD, annealed them. VASP, in r²SCAN+rVV10 without spin, then relaxed each glass's atoms and volume at 0 K. The melts were cooled under a load, which was chosen to bring six trial glasses near their measured densities. So fast a quench leaves more disorder than a real glass has, and the composition may really crystallise or unmix.", "cell": "Number 4 of 6. One cell's values scatter about the glass's.", "atoms_in_the_cell": {"Ge": 24, "Si": 36, "Te": 40}, "structure": {"method": "A learned potential's quench, last relaxed in r²SCAN+rVV10 by our DFT code.", "cubic_cell_side_angstrom": 14.363, "positions_angstrom": {"Ge": [[11.04, 4.23, 11.46], [12.29, 0.74, 13.12], [3.07, 11.29, 7.26], [10.59, 5.47, 5.66], [10.75, 1.84, 11.64], [5.37, 2.77, 11.39], [10.37, 10.83, 0.79], [13.03, 2.57, 1.77], [3.48, 11.27, 0.81], [2.01, 2.16, 11.89], [8.91, 3.73, 6.39], [4.06, 10.46, 9.37], [0.75, 10.65, 7.91], [11.24, 13.52, 8.75], [2.67, 8.25, 3.54], [7.79, 14.15, 5.09], [4.3, 0.36, 2.32], [9.43, 7.03, 0.64], [10.68, 1.52, 9.21], [3.84, 5.93, 3.81], [6.82, 13.78, 7.27], [5.51, 11.72, 4.13], [0.63, 10.52, 10.45], [13.74, 4.06, 14.32]], "Si": [[9.08, 1.65, 0.65], [7.92, 14.21, 1.56], [4.54, 0.12, 14.22], [3.98, 2.19, 13.26], [5.81, 11.1, 0.29], [0.12, 4.99, 3.84], [8.8, 4.47, 10.52], [2.32, 4.49, 11.35], [5.23, 0.88, 10.0], [9.74, 12.29, 11.86], [7.43, 3.55, 12.18], [6.26, 13.23, 10.7], [6.66, 1.59, 8.28], [11.35, 1.14, 0.94], [6.61, 13.3, 14.22], [6.56, 3.05, 3.17], [7.9, 13.74, 12.3], [13.41, 11.35, 6.42], [4.52, 4.06, 0.17], [12.03, 12.82, 12.48], [0.54, 8.53, 4.71], [8.63, 1.59, 12.69], [6.77, 4.0, 5.31], [0.04, 1.89, 13.25], [6.83, 4.59, 14.22], [9.69, 11.81, 9.53], [8.15, 3.62, 1.55], [10.85, 9.76, 9.02], [4.62, 11.7, 11.42], [9.52, 12.62, 2.26], [9.77, 7.65, 8.68], [12.71, 4.57, 9.79], [6.51, 0.67, 3.23], [4.43, 3.9, 2.52], [7.41, 12.13, 8.93], [8.68, 2.89, 8.65]], "Te": [[11.46, 9.78, 6.55], [13.01, 7.01, 4.08], [13.34, 13.08, 10.29], [14.13, 10.86, 4.04], [5.96, 6.4, 5.26], [6.52, 9.79, 8.63], [11.67, 13.79, 2.76], [4.27, 4.55, 9.78], [10.36, 8.85, 2.4], [6.5, 9.89, 2.32], [12.49, 13.69, 6.46], [4.17, 13.62, 6.76], [11.87, 6.3, 8.09], [5.33, 9.62, 12.68], [13.08, 2.48, 8.49], [12.83, 11.25, 14.26], [3.21, 5.9, 13.29], [2.14, 9.07, 1.05], [6.65, 6.99, 0.52], [1.17, 8.2, 7.14], [8.87, 11.82, 4.58], [2.93, 2.2, 3.62], [11.81, 5.68, 13.48], [8.86, 7.5, 6.32], [9.12, 10.12, 12.98], [9.86, 5.16, 2.57], [13.07, 2.95, 4.32], [9.72, 1.57, 5.12], [0.73, 0.94, 1.09], [4.21, 9.63, 5.43], [0.41, 5.88, 10.42], [3.02, 12.57, 3.05], [8.12, 6.88, 10.43], [2.69, 0.73, 9.73], [2.81, 12.86, 13.01], [1.15, 5.29, 1.49], [5.09, 2.68, 6.65], [12.64, 9.1, 10.66], [2.73, 8.47, 10.3], [2.03, 4.98, 5.51]]}}, "density": {"method": "The volume that VASP's r²SCAN+rVV10 gave after the learned potential's quench.", "known_error": "It was about 4% under the measured density in 32 chalcogenide glasses and films.", "g_per_cm3": 4.4}, "thermal_conductivity": {"method": "Calculated by the harmonic theory of Allen and Feldman, in r²SCAN+rVV10 without spin, by our plane-wave PAW DFT code. That relaxed the cell's atoms again at its volume, to 0.003 eV/Å, and found its force constants by perturbation theory, at 300 eV and Γ. They were interpolated to 4×4×4 wavevectors, with the long-ranged forces of the Born charges. A mode's diffusivity sums its couplings to the others by the heat flux, and we gave that sum's delta function a Gaussian's standard deviation of 0.52 meV, which is four spacings of the lower half of the modes. The modes have Bose–Einstein statistics, and the structure is frozen at every temperature. Anharmonicity, the long free paths of sound waves, any electrons' heat and a film's interfaces are left out.", "known_error": "It usually reads low, and it failed its check on changes. For about 35 chalcogenide glasses and films at room temperature, it gave a median of about 0.75 of the measured value, and 0.6 to 1.15 for eight in ten. Most bulk selenides read about 0.7, as did Ge₂Sb₂Te₅, the best-measured film, while one laboratory's films and two Te-rich glasses mostly read high. It followed the changes among bulk Ge–Ga–Se glasses, but among like tellurides it did worse than assuming none. Other temperatures are unchecked, and many such glasses soften or crystallise below 600 K.", "at_300_k_w_per_m_k": 0.148, "along_x_y_and_z_at_300_k_w_per_m_k": [0.146, 0.145, 0.152], "by_temperature_w_per_m_k": {"100 K": 0.128, "150 K": 0.138, "200 K": 0.143, "250 K": 0.146, "300 K": 0.148, "400 K": 0.149, "500 K": 0.15, "600 K": 0.151}}, "dielectric_response": {"method": "Perturbation theory in r²SCAN+rVV10 by our DFT code, on one shifted k-point, with the ions' part from the harmonic modes at Γ. One soft mode can dominate that part in a cell.", "known_error": "These weren't checked against measurements, and defect levels in a quenched cell's gap can inflate them. In 99 chalcogenide cells the electronic constant was a median 6% above that of a method in VASP, and the static one 9%. In this cell, the program warned that the k-points may be too few for this response.", "electronic_dielectric_constant": 13.0, "static_dielectric_constant": 16.4, "mean_born_charges_e": {"Ge": 1.03, "Si": 0.62, "Te": -1.18}}, "run_times": ["r²SCAN+rVV10 relaxation, perturbation theory with a field and Allen–Feldman sums in our DFT code (100 atoms): 1,028 s on 16 vCPUs (AMD EPYC)."]}